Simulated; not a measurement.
{"formula": "Cu2CdSiTeSe3", "space_group": "Cm", "property": "spontaneous polarisation and its reversal", "method": {"name": "r²SCAN, with a search for a non-polar structure from which the Berry phase could be followed, at 0 K", "program": "The DFT code, with our own scripts for that search", "known_error": "The error of these figures isn't known, since our tests against measurement counted no such run."}, "notes": ["Of four far references that were found, DFT was given only the one that a learned potential, PET-OMat, chose after relaxing each itself. No value here is the potential's.", "References were sought only in the crystal's primitive cell. An antipolar order that needs a larger cell wasn't tried, and could lie far lower, even below the crystal.", "The search can miss a real ferroelectric, as in our tests it did NaNO₂, which reverses by turning its groups.", "The values leave out spin–orbit coupling.", "The remaining notes are on the crystal's structure and ground state.", "r²SCAN puts Cu's and Ag's filled d levels too high, so such a compound's gap is typically 0.6 to 1.1 eV too narrow, and can close."], "caution": "Some of these results are doubtful; see the notes after them.", "values": {"spontaneous_polarisation_μC_per_cm2": null, "switching_barrier_upper_bound_meV_per_atom": null, "polar_well_depth_upper_bound_meV_per_atom": null, "ideal_switching_field_upper_bound_MV_per_cm": null}, "structure": {"cell": {"a": 8.287, "b": 8.237, "c": 6.878, "beta": 126.03}, "sites": [["Cu", "4b", 0, 0.2373, 0], ["Cd", "2a", 0.4943, 0, 0.4776], ["Si", "2a", 0.9767, 0, 0.4798], ["Te", "2a", 0.3524, 0, 0.7599], ["Se", "2a", 0.8913, 0, 0.7448], ["Se", "4b", 0.3576, 0.2779, 0.2237]], "relaxed_in": "r²SCAN", "starting_structure": "a calculated one from the Open Quantum Materials Database"}, "ground_state": {"method": "r²SCAN", "program": "dft", "energy_above_hull_meV_per_atom": 21, "magnetic_order": "none"}, "notes_on_the_results": {"notes": ["This run failed a check, so its figures are only in these notes, as calculated, and aren't given as values. The non-polar structure that was found is so distant that, without a firm path to it, it says little of the polar well.", "No polarisation or barrier is given. The reference is a non-polar structure halfway to the reversed crystal, but it has no gap, or one under 0.15 eV, in r²SCAN (whose gaps are usually too narrow). Each atom is taken straight to a nearby place of its kind in the reversed copy, so routes on which a group turns far, and most on which layers slide, aren't tried.", "Relaxed with its symmetry held, the reference has space group P-1, and came out 469 meV per atom above the crystal.", "With its own axes and origin, it has a = 5.547 Å, b = 5.589 Å, c = 6.929 Å, alpha = 104.09°, beta = 104.92° and gamma = 90.13°, with Cu at 1a (0, 0, 0), Cu at 1e (0.5, 0.5, 0), Cd at 1f (0.5, 0, 0.5), Si at 1g (0, 0.5, 0.5), Te at 1b (0, 0, 0.5), Se at 1h (0.5, 0.5, 0.5) and Se at 2i (0.1069, 0.6104, 0.8908).", "The reference lies so high that it says little of how firmly the crystal is polar, and no depth is given for the polar well.", "The search found only far references, which take a large shear, or a shift of over 1.2 Å for some atom or 0.56 Å as a root mean square. A real crystal may well not switch by so long a route."]}, "run_times": {"this_property": ["The learned potential PET-OMat, screening of polarisation-switching paths (8 atoms, 4 paths): 22 s on 4 vCPUs (AMD EPYC).", "r²SCAN relaxation, 2 runs (8 atoms): 20 s (216 k-points, 5 steps) and 45 s (120 k-points, 15 steps) on 16 vCPUs (Intel Xeon).", "r²SCAN single point (8 atoms, 486 k-points): 14 s on 16 vCPUs (AMD EPYC).", "Together these used 23 vCPU-minutes."]}}